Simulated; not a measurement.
{"formula": "Ga2(SeO4)3", "space_group": "R-3", "property": "thermal expansion", "method": {"name": "the quasi-harmonic approximation to first order (Grüneisen's relation), by finite displacements in r²SCAN", "program": "The DFT code for the forces and stresses, with our own scripts for the phonons and their sums", "known_error": "In our test of r²SCAN on 31 insulators without moments, mostly simple and all bonded in three dimensions, the mean coefficient near 300 K was typically 9% from the measured one, and nine in ten were within 20%, while the seven whose axes were compared, all uniaxial, were typically 1 × 10⁻⁶/K off along an axis and 4 at worst, which a crystal that expands more may exceed."}, "notes": ["The phonons are frozen waves at one special wavevector, in a supercell of 68 atoms, with the crystal pulled and pushed by up to 0.8%.", "The modes and the stiffness are kept as at 0 K, so above 300 K a real crystal's coefficient usually rises further than these do.", "The full quasi-harmonic approximation, which lets the crystal soften as it swells and here, as a simplification, takes each frequency as a straight line in the strain, tends to overshoot in insulators.", "The listed modes are at the volume of 0 K, and their Grüneisen parameters are for pressure from all sides. A single mode's is less sure than a group's, above all at a low frequency.", "Left out are defects, melting and other changes of phase, and any anharmonicity beyond the modes' shift with strain.", "A mean coefficient is over the directions, and at one temperature unless a range is named. The bulk moduli are Reuss's bound. Those at 0 and 300 K are the static lattice's at those temperatures' volumes, so they have only the softening that comes from swelling. The modes are grouped by frequency, and their Grüneisen parameters are weighted by heat capacity. Those, the thermal pressures and any compliances are at the volume of 0 K with zero-point motion, and the mean coefficient is the thermal pressure over three times the modulus there.", "Wavevectors q are in the reciprocal axes of the conventional cell.", "The remaining notes are on the crystal's structure and ground state.", "The gap in r²SCAN is typically 20 to 30% too narrow, by our tests."], "caution": "Some of these results are doubtful; see the notes after them.", "values": {"mean_linear_expansion_at_300_K_1e-6_per_K": 7.3, "expansion_by_axis_at_300_K_1e-6_per_K": {"a": 9.9, "b": 9.9, "c": 2.1}, "thermal_pressure_by_axis_at_300_K_MPa_per_K": {"a": 1.4, "b": 1.4, "c": 0.99}, "compliances_at_0_K_per_TPa": {"S11 + S12": 10.7, "S13": -4.87, "S33": 15.6}, "mean_linear_expansion_by_temperature_1e-6_per_K": {"100 K": 2.4, "200 K": 5.7, "300 K": 7.3, "400 K": 8.2, "500 K": 8.7, "700 K": 9.3, "1000 K": 9.6, "1300 K": 9.8}, "mean_linear_expansion_from_300_to_1000_K_1e-6_per_K": 9.0, "fully_quasi_harmonic_expansion_at_300_K_1e-6_per_K": 7.5, "mean_gruneisen_parameter_at_300_K": 0.58, "mean_frequency_by_third_of_the_modes_cm-1": {"lowest": 141, "middle": 330, "highest": 770}, "gruneisen_parameter_by_third_of_the_modes": {"lowest": 0.4, "middle": 0.8, "highest": 0.6}, "part_of_mean_expansion_by_third_of_the_modes_1e-6_per_K": {"lowest": 2.3, "middle": 3.7, "highest": 1.3}, "thermal_pressure_at_300_K_MPa_per_K": 1.2, "zero_point_swelling_percent_of_volume": 0.87, "volume_at_300_K_Å3_per_atom": 13.77, "density_at_300_K_g_per_cm3": 4.03, "static_bulk_modulus_GPa": 58, "bulk_modulus_at_0_K_GPa": 57, "bulk_modulus_at_300_K_GPa": 56, "heat_capacity_at_constant_pressure_at_300_K_J_per_K_mol_atoms": 17.9, "specific_heat_at_300_K_J_per_g_K": 0.536, "calculated_wavevectors": [{"at": "q = (0, 1/2, 1)", "modes_as_cm-1_and_gruneisen_parameter": [[54, -1.4], [58, -1.2], [65, -1.7], [75, -0.3], [76, -0.1], [87, -0.9], [87, 0.1], [91, 0.2], [95, -0.1], [102, 0.3], [105, 0.5], [106, 0.8], [114, 0.2], [118, 0.7], [129, 0.8], [129, 0.8], [141, 1.4], [142, 1.5], [152, 0.7], [152, 0.7], [160, 2.2], [172, 0.43], [180, 0.75], [182, 0.48], [183, 0.71], [189, 1.06], [194, 0.44], [194, 0.8], [195, 0.68], [202, 1.11], [208, 0.86], [218, 0.79], [223, 0.48], [228, 0.75], [234, 0.76], [238, 0.86], [239, 0.87], [245, 1.37], [246, 0.92], [246, 0.75], [251, 0.77], [262, 1.33], [267, 0.76], [269, 0.91], [276, 0.83], [280, 0.91], [286, 0.78], [290, 0.91], [310, 0.42], [313, 0.37], [319, 0.38], [329, 0.35], [338, 0.37], [341, 0.32], [377, 0.38], [380, 0.67], [383, 1.0], [385, 0.57], [387, 1.08], [390, 0.87], [397, 0.6], [401, 1.0], [408, 0.97], [411, 0.54], [415, 0.62], [418, 0.55], [435, 0.95], [438, 1.03], [440, 0.92], [450, 0.92], [452, 0.97], [459, 0.98], [480, 0.68], [481, 0.64], [491, 0.69], [492, 0.67], [500, 0.77], [509, 0.74], [828, 0.47], [828, 0.44], [839, 0.47], [843, 0.43], [859, 0.41], [862, 0.4], [862, 0.37], [864, 0.41], [872, 0.41], [873, 0.41], [873, 0.41], [885, 0.4], [889, 0.33], [893, 0.39], [905, 0.4], [906, 0.4], [906, 0.39], [908, 0.39], [912, 0.37], [916, 0.38], [960, 0.31], [967, 0.31], [988, 0.32], [998, 0.34]]}]}, "measured": ["Measured: density 4.13 g/cm³ (rhombohedral, powder, X-ray density).", "Measured: density 4.1 g/cm³ (rhombohedral, powder)."], "structure": {"cell": {"a": 8.386, "c": 22.788}, "sites": [["Ga", "6c", 0, 0, 0.1428], ["Ga", "6c", 0, 0, 0.3496], ["Se", "18f", 0.0022, 0.2894, 0.7489], ["O", "18f", 0.0151, 0.8088, 0.1874], ["O", "18f", 0.045, 0.1994, 0.0879], ["O", "18f", 0.0965, 0.221, 0.3985], ["O", "18f", 0.0994, 0.2216, 0.6995]], "relaxed_in": "r²SCAN", "starting_structure": "a calculated one from the Materials Cloud three-dimensional crystals database, as copied in the data set Massive Atomic Diversity"}, "ground_state": {"method": "r²SCAN", "program": "dft", "energy_above_hull_meV_per_atom": 0, "magnetic_order": "none"}, "notes_on_the_results": {"notes": ["The wavevectors were chosen by the learned potentials PET-OMAD and PET-MAD, which give 10.8 and 9.0 × 10⁻⁶/K for the mean coefficient at 300 K, on structures that the potentials relaxed and DFT didn't.", "Modes with a negative Grüneisen parameter, which the crystal has, can vary much over the zone, and no finer set could be had, so how much is missed by sampling so few wavevectors isn't known.", "The Grüneisen parameter of each group of modes may be off by 0.4 or more.", "Modes with a negative Grüneisen parameter cancel 12% of what the rest adds to the mean coefficient.", "In DFT the crystal has no imaginary mode at the wavevectors that were calculated for these numbers, near the volume that zero-point motion gives it. It is stable throughout the zone in the learned potentials PET-OMAD, PET-MAD and PET-OMat, on structures that the potentials relaxed and DFT didn't.", "A separate calculation of its harmonic spectrum, by frozen waves, found no imaginary mode at its own wavevectors."]}, "run_times": {"this_property": ["The learned potential PET-OMAD, relaxation, and quasi-harmonic phonons in supercells (34-atom unit cell): 2.8 min on 16 vCPUs (AMD EPYC).", "The learned potential PET-MAD, relaxation, and quasi-harmonic phonons in supercells (34-atom unit cell): 4.2 min on 16 vCPUs (AMD EPYC).", "The learned potential PET-OMat, relaxation, and quasi-harmonic phonons in supercells (34-atom unit cell): 2.5 min on 16 vCPUs (AMD EPYC).", "r²SCAN single point, 248 runs: from 5 s (34 atoms, 4×4×4 k-mesh) to 65 s (68 atoms, 12 k-points) on 16 vCPUs, summing to 93 min.", "Together these used 27 vCPU-hours."]}}